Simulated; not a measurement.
{"series": "dissociative adsorption, as the crystal changes (reaction: GaCl₃(g) → GaCl₂* + Cl*; face: (10-10); cover of the other sites: none; site: two bonded surface atoms)", "what_changes": "the crystal", "about": "These values are gathered from the members' own records, and the series may have further members that aren't given here. A pair of members is compared in the methods that have both. The methods disagree on it if two put it in opposite orders, each by more than any stated margin, and it's otherwise too close to tell if one is within that margin. Signs are counted likewise. A percentage is null where the mean size is within the margin. Agreement between methods doesn't show that they're right.", "quantities": [{"quantity": "the adsorption energy, in eV", "methods_and_checks": ["Plane-wave PAW DFT on slabs in the DFT code, with no zero-point terms. A learned potential proposed the structures, r²SCAN+rVV10 converged them, and any other method is a single point on those. This sort of step missed our check against measurements. Against 3 measured activation energies of hydrides' and HCl's sticking on Si(001) and Ge(001), with zero-point terms added and the lowest of our mechanisms for each, r²SCAN+rVV10 was off by 0.33 eV on average (98% of their mean size), and too low in each. On the same structures the error was 0.26 eV (77%) in HSE06-D3(BJ), 0.21 eV (62%) in rev-vdW-DF2, 0.19 eV (57%) in RPBE. An apparent activation energy of sticking is only a rough measure of the saddle's energy from the gas. RPBE has no dispersion term, so can put a state that dispersion binds, as it does a large adsorbed molecule, far too high. The methods' agreement is therefore also counted without it."], "members": [{"member": "AlN, at two bonded surface atoms (bare Al and bare N)", "note": "Its own record lists a doubt. Its path starts with one bond already parted, for which no saddle was located.", "r²SCAN+rVV10": -3.98, "HSE06-D3(BJ)": -4.26, "rev-vdW-DF2": -3.64, "RPBE": -2.44, "ωB97M-V": -4.01}, {"member": "GaN, at two bonded surface atoms (bare Ga and bare N)", "note": "Its own record lists a doubt.", "r²SCAN+rVV10": -3.25, "HSE06-D3(BJ)": -3.47, "rev-vdW-DF2": -2.85, "RPBE": -1.78, "ωB97M-V": -3.32}, {"member": "InN, at two bonded surface atoms (bare In and bare N)", "note": "In its lowest product a fragment is also bonded to a further atom of the surface, and other members may have missed such a form.", "r²SCAN+rVV10": -3.61, "HSE06-D3(BJ)": -3.8, "rev-vdW-DF2": -3.13, "RPBE": -2.13}], "agreement": {"margin": 0.03, "all methods but RPBE": {"on_each_member's_sign": {"agree": 3, "disagree": 0}, "on_each_pair's_order": {"agree": 3, "disagree": 0}}, "all methods": {"on_each_member's_sign": {"agree": 3, "disagree": 0}, "on_each_pair's_order": {"agree": 3, "disagree": 0}}, "HSE06-D3(BJ) against r²SCAN+rVV10": {"on_each_member's_sign": {"agree": 3, "disagree": 0}, "on_each_pair's_order": {"agree": 3, "disagree": 0}, "mean_difference": -0.23, "mean_absolute_difference_as_percent_of_the_mean_size": 6.4, "mean_absolute_difference_in_changes_between_members_as_percent_of_their_mean_size": 12.3}, "rev-vdW-DF2 against r²SCAN+rVV10": {"on_each_member's_sign": {"agree": 3, "disagree": 0}, "on_each_pair's_order": {"agree": 3, "disagree": 0}, "mean_difference": 0.407, "mean_absolute_difference_as_percent_of_the_mean_size": 11.3, "mean_absolute_difference_in_changes_between_members_as_percent_of_their_mean_size": 19.2}, "ωB97M-V against r²SCAN+rVV10": {"on_each_member's_sign": {"agree": 2, "disagree": 0}, "on_each_pair's_order": {"agree": 1, "disagree": 0}, "mean_difference": -0.05, "mean_absolute_difference_as_percent_of_the_mean_size": 1.4, "mean_absolute_difference_in_changes_between_members_as_percent_of_their_mean_size": 5.5}, "RPBE against r²SCAN+rVV10": {"on_each_member's_sign": {"agree": 3, "disagree": 0}, "on_each_pair's_order": {"agree": 3, "disagree": 0}, "mean_difference": 1.5, "mean_absolute_difference_as_percent_of_the_mean_size": 41.4, "mean_absolute_difference_in_changes_between_members_as_percent_of_their_mean_size": 9.6}}}, {"quantity": "the reaction energy, in eV", "methods_and_checks": ["Plane-wave PAW DFT on slabs in the DFT code, with no zero-point terms. A learned potential proposed the structures, r²SCAN+rVV10 converged them, and any other method is a single point on those. This sort of step missed our check against measurements. Against 3 measured activation energies of hydrides' and HCl's sticking on Si(001) and Ge(001), with zero-point terms added and the lowest of our mechanisms for each, r²SCAN+rVV10 was off by 0.33 eV on average (98% of their mean size), and too low in each. On the same structures the error was 0.26 eV (77%) in HSE06-D3(BJ), 0.21 eV (62%) in rev-vdW-DF2, 0.19 eV (57%) in RPBE. An apparent activation energy of sticking is only a rough measure of the saddle's energy from the gas. RPBE has no dispersion term, so can put a state that dispersion binds, as it does a large adsorbed molecule, far too high. The methods' agreement is therefore also counted without it."], "members": [{"member": "AlN, at two bonded surface atoms (bare Al and bare N)", "note": "Its own record lists a doubt.", "r²SCAN+rVV10": -4.1, "HSE06-D3(BJ)": -4.39, "rev-vdW-DF2": -3.76, "RPBE": -2.64, "ωB97M-V": -4.17}, {"member": "InN, at two bonded surface atoms (bare In and bare N)", "note": "In its lowest product a fragment is also bonded to a further atom of the surface, and other members may have missed such a form.", "r²SCAN+rVV10": -3.92, "HSE06-D3(BJ)": -3.99, "rev-vdW-DF2": -3.39, "RPBE": -2.35}], "agreement": {"margin": 0.03, "all methods but RPBE": {"on_each_member's_sign": {"agree": 2, "disagree": 0}, "on_each_pair's_order": {"agree": 1, "disagree": 0}}, "all methods": {"on_each_member's_sign": {"agree": 2, "disagree": 0}, "on_each_pair's_order": {"agree": 1, "disagree": 0}}, "HSE06-D3(BJ) against r²SCAN+rVV10": {"on_each_member's_sign": {"agree": 2, "disagree": 0}, "on_each_pair's_order": {"agree": 1, "disagree": 0}, "mean_difference": -0.18, "mean_absolute_difference_as_percent_of_the_mean_size": 4.5, "mean_absolute_difference_in_changes_between_members_as_percent_of_their_mean_size": 122.2}, "rev-vdW-DF2 against r²SCAN+rVV10": {"on_each_member's_sign": {"agree": 2, "disagree": 0}, "on_each_pair's_order": {"agree": 1, "disagree": 0}, "mean_difference": 0.435, "mean_absolute_difference_as_percent_of_the_mean_size": 10.8, "mean_absolute_difference_in_changes_between_members_as_percent_of_their_mean_size": 105.6}, "RPBE against r²SCAN+rVV10": {"on_each_member's_sign": {"agree": 2, "disagree": 0}, "on_each_pair's_order": {"agree": 1, "disagree": 0}, "mean_difference": 1.51, "mean_absolute_difference_as_percent_of_the_mean_size": 37.8, "mean_absolute_difference_in_changes_between_members_as_percent_of_their_mean_size": 61.1}}}]}